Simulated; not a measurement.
{"formula": "CaRuO3", "space_group": "P6_322", "property": "relaxed structure and formation energy", "method": {"name": "r²SCAN", "program": "dft", "known_error": "On oxides and halides in our tests, it missed measured formation enthalpies by 0.07 eV per atom and volumes by 1% on average. Its competing phases and elements may have used one too. Put on one zero, their energies agreed within 0.13 meV per atom in nine of ten, but about one magnetic run in fifty ended in another state."}, "notes": ["The hull is built from a list of measured and predicted phases of these elements, in the same method. Most of those were relaxed by a learned potential and then loosely by DFT, which in a few left the potential's cell as it was.", "In our tests the cohesive energies of 22 transition metals missed by 0.4 eV per atom on average, and a compound carries its elements' errors in proportion.", "The formation energy is relative to fcc Ca, hcp Ru and O₂ molecules.", "Without a U, r²SCAN can turn an insulating oxide or halide with moments into a metal.", "The calculation leaves out spin–orbit coupling, which is strong on Ru, and can change or remove the moments, and with them the order and any gap.", "r²SCAN can give a metal moments that are too large, or that the real one lacks, and can choose the wrong order."], "caution": "Some of these results are doubtful; see the notes after them.", "values": {"formation_energy_eV_per_atom": -2.01, "energy_above_hull_meV_per_atom": 66, "cohesive_energy_eV_per_atom": 5.39, "band_gap_eV": 0.0, "states_at_fermi_level_per_eV_per_atom": 0.28, "unenhanced_sommerfeld_coefficient_mJ_per_K2_per_mol_of_atoms": 0.65, "density_g_per_cm3": 4.71, "volume_Å3_per_atom": 13.34, "magnetic_order": "antiferromagnetic", "kind_of_order_is_decided_in_this_method": false, "net_moment_μB_per_formula_unit": 0.0, "dimensions_of_bonding": 3, "is_polar": false, "nearest_neighbours_Å": {"Ru–O": 2.0, "Ca–O": 2.37}, "neighbours": {"Ca": "6 O at 2.37 Å [CaO₆ octahedron, angles 78 to 96°]", "Ru": "6 O at 2.00 Å and 2 Ru at 2.54 Å [RuO₆ octahedron, angles 84 to 96°]", "O": "2 Ru at 2.00 Å (79° apart) and 2 Ca at 2.37 Å"}, "shortest_distances_of_other_pairs_Å": {"Ca–Ru": 3.18}, "lowest_mixture_of_other_formulas": [{"formula": "Ca3Ru2O7", "space_group": "Cmc2_1", "share_of_atoms": 0.8, "formation_energy_eV_per_atom": -2.258, "structure_is_from": "the Materials Project"}, {"formula": "RuO2", "space_group": "P4_2/mnm", "share_of_atoms": 0.2, "formation_energy_eV_per_atom": -1.193, "structure_is_from": "the Materials Project"}], "energy_above_that_mixture_meV_per_atom": 36}, "measured": ["Measured on CaRuO3 (Pnma): Sommerfeld coefficient 14.6 mJ/(K² mol of atoms) (from the specific heat).", "Measured on CaRuO3 (Pnma): band gap 0 eV (a metal, no gap).", "Measured on CaRuO3 (Pnma): volume 11.29 Å³/atom (diffraction)."], "structure": {"cell": {"a": 5.505, "c": 5.085}, "sites": [["Ca", "2c", "1/3", "2/3", 0.25], ["Ru", "2b", 0, 0, 0.25], ["O", "6g", 0.7191, 0, 0]], "relaxed_in": "r²SCAN", "before_relaxation": {"source": "a calculated one from the Open Quantum Materials Database", "space_group": "P6_322", "cell": {"a": 5.46, "c": 5.146}, "sites": [["Ca", "2c", "1/3", "2/3", 0.25], ["Ru", "2b", 0, 0, 0.25], ["O", "6g", 0.7158, 0, 0]]}}, "notes_on_the_results": {"notes": ["A learned potential took the relaxation's first steps, and DFT finished it. Its relaxation looked for no distortion of lower symmetry, except any that an order of spins or orbitals brings. A separate calculation of its harmonic phonons, in the same method, gave an imaginary mode. That may mean that the crystal would distort at 0 K, but in a metal or a magnet it can also be only an error of that calculation. These values are for the structure as given.", "The states at the Fermi level are averaged over about 0.1 eV. Its bands overlap so little that this average may be what gives it most of them, so they and the Sommerfeld coefficient are only rough.", "Through its 6 O, Ca shares edges with 3 Ru, and corners with 6 Ca (Ca–O–Ca 119°) and 6 Ru. Through its 6 O, Ru shares faces with 2 Ru, edges with 3 Ca, and corners with 6 Ca.", "The crystal lies 66 meV per atom above another structure of this formula, a measured one (COD 1533864) in space group Pnma. That structure has a formation energy of −2.075 eV per atom and 11.3 Å³ per atom, and is listed with 20 atoms in its primitive cell. On its own mesh of k-points, that structure's gap is zero in r²SCAN (a full calculation may find another magnetic order, and a gap that differs by about 1 eV).", "The magnetic order is undecided, since the lowest states are too close to rank with confidence.", "It has no gap, as the valence and conduction bands overlap, by at least 0.12 eV."]}, "run_times": {"relaxation_and_ground_state": ["The learned potential PET-MAD, first guess at the structure, which DFT may not use (10 atoms): 12 s on 4 vCPUs (AMD EPYC).", "r²SCAN single point, 5 runs (10 atoms): from 6 s (252 k-points, light settings) to 28 s (810 k-points, spin-polarised) on 4 vCPUs (AMD EPYC), summing to 67 s.", "r²SCAN single point, 7 runs (spin-polarised): from 12 s (20 atoms, 144 k-points, light settings) to 60 s (20 atoms, 500 k-points) on 16 vCPUs (AMD EPYC), summing to 2.7 min.", "r²SCAN relaxation, 4 runs (spin-polarised): from 13 s (10 atoms, 7×7×7 k-mesh, 7 steps) to 53 s (20 atoms, 144 k-points, 6 steps) on 16 vCPUs (AMD EPYC), summing to 2.4 min.", "r²SCAN single point (10 atoms, 252 k-points, spin-polarised, light settings): 32 s on 4 vCPUs (AMD EPYC).", "r²SCAN single point with band energies, 3 runs (20 atoms, 500 k-points, spin-polarised): from 42 s (bands at 91 k-points) to 77 s (bands at 172 k-points) on 16 vCPUs (AMD EPYC), summing to 2.8 min.", "Together these used 2.2 vCPU-hours."]}}